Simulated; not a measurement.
{"material": "rock-salt CaO with 4 Zn for Ca in 16 formula units, with its cations in a quasi-random order, stress-free", "wanted": "its permittivity, soft modes and gap, as a capacitor's dielectric", "series": ["rock-salt MO with 4 Zn for M in 16 formula units, with its cations in a quasi-random order, stress-free: M changes", "rock-salt CaO with 4 M for Ca in 16 formula units, with its cations in a quasi-random order, stress-free: M changes", "rock-salt CaO with n times 1 Zn for Ca, with its cations in a quasi-random order, stress-free: the share changes"], "method": "Plane-wave PAW DFT in VASP 6.6.1 (a patched build, r10 and r13), at 0 K and without spin, in a neutral periodic cell, Ca₁₂Zn₄O₁₆. It has a cutoff of 600 eV, mostly the GW potentials, a correction for Pulay stress, and 16 k-points, moved a quarter of a step off Γ. Its cations' order is the one in that cell whose pair correlations are nearest to a random alloy's. The learned potential PET-MAD searched for distortions from 34 shaken starts, and PBEsol relaxed its lowest 3 minima and went on from the lowest. Each functional relaxed the atoms and the lattice itself, and went on downhill wherever a vibration at Γ was unstable, alone or with a strain, whose stiffness was taken from the learned potential. So only distortions with this cell's period were tried. Force constants are by central differences: along all 93 directions in PBEsol, and along the soft and polar ones (23 in r²SCAN+rVV10 and 16 in the LDA) in the others, with PBEsol's between the rest. Optical permittivities and Born charges are by perturbation theory, which VASP doesn't have for meta-GGAs. So each permittivity that is labelled r²SCAN+rVV10 has that functional's structure and forces, but PBEsol's optical part and Born charges on that structure. For fields of 1 MV/cm, the atoms are relaxed at fixed strain under the field's forces on their zero-field Born charges, with the symmetry that the field leaves. Gaps are on a finer mesh through Γ. A hybrid's is for the r²SCAN+rVV10 structure, as PBEsol's gap there plus the hybrid's change from it on a coarse mesh. The dielectric-dependent hybrid is PBE0 with its share of exact exchange set to 1 over PBEsol's mean optical permittivity there. In r²SCAN+rVV10 the force on an atom of Zn has a numerical ripple as it crosses the real-space grid. That was measured by sliding the whole crystal rigidly, at one k-point, and taken off the force constants, though some of it remains in the structure and in the values in a field. ", "definitions": "Permittivities are relative and at fixed strain, for one domain with classical ions at 0 K, and have no part from moving walls, hopping defects or carriers. a, b and c are the conventional axes of the ideal rock-salt structure, as this cell deforms them. Where it shears them, values along a, b and c are along the three perpendicular directions that lie nearest to them. A mean is a third of the trace. A numerical range is for every force constant being 0.1 eV/Å² stiffer or softer, and a permittivity is given as over a value where a direction that carries a dipole is too flat to resolve. The permittivity between two fields is the change in electric displacement over the change in field, each applied to the relaxed cell. An axis's soft mode is the lowest transverse vibration that gives at least a tenth of the ions' permittivity along it, or else the one that gives most. Where several give about a tenth, a slight change in the forces can change which that is. A negative frequency is an imaginary one. A polar distortion is one that allows a polarisation which the ions on their ideal sites wouldn't, and may be only a dopant's off-centring. Shifts are from the nearest ideal sites, less the anions' mean shift. Their polarisation has no part from the electrons, and includes that of the atoms that move around a dopant or vacancy, which isn't ferroelectricity. Space groups hold within 0.012 Å, and coordinations are Hoppe's effective ones. A cell's framework is the bonds of the cations on Ca's sites, up to 1.3 times each one's mean length. The cell counts as its phase while it keeps most of the ideal framework's bonds, gains few others, and keeps roughly its shape, so it may be tilted, distorted, or rebuilt around a dopant.", "known_errors": ["Against measurements, where the first method is judged by marks that were set beforehand. In these checks alone, a cell with any polar distortion counts as having a 1/ε of 0, since none of the measured crystals is ferroelectric.", "1/ε of rock-salt oxides at room temperature, in r²SCAN+rVV10, PBEsol and the LDA: 4 values are off by a mean 20%, 32% and 29%, or with signs −18%, −32% and −27% (mark 20%). That passes.", "1/ε between undoped oxides or their axes, in r²SCAN+rVV10, PBEsol and the LDA: 20 changes are off by 23%, 24% and 26% of their mean size (mark 50%); the sign is right in 20, 20 and 20 of 20 (mark 80%). That passes. Scored again afterwards, with each polar cell's own permittivity: 20 changes are off by 24%, 26% and 26% of their mean size; the sign is right in 20, 19 and 20 of 20.", "1/ε with doping or alloying, in rutile, perovskites and MgO, where Al in rutile has only a sign, in r²SCAN+rVV10, PBEsol and the LDA: 7 changes are off by 132%, 122% and 136% of their mean size (mark 50%); the sign is right in 8, 5 and 7 of 10 (mark 80%). That misses. Scored again afterwards, with each polar cell's own permittivity: 7 changes are off by 62%, 72% and 63% of their mean size; the sign is right in 8, 6 and 7 of 10.", "The permittivity in a field has no check against measurements for such oxides.", "Undoped oxides' soft modes at room temperature, in r²SCAN+rVV10, PBEsol and the LDA: 11 values are off by a mean 17%, 27% and 15%, or with signs −14%, −27% and −9% (mark 15%). That misses.", "Undoped oxides' lattice constants at room temperature, in r²SCAN+rVV10, PBEsol and the LDA: 12 values are off by a mean 0.2%, 0.3% and 1.2%, or with signs −0.2%, −0.3% and −1.2% (mark 0.5%). That passes.", "Undoped oxides' optical permittivity, which for the first method is PBEsol's on its structure, in r²SCAN+rVV10, PBEsol and the LDA: 7 values are off by a mean 15%, 16% and 15%, or with signs 15%, 16% and 15% (mark 10%). That misses.", "Undoped oxides' gaps, mostly optical ones, in HSE06, the dielectric-dependent hybrid, r²SCAN+rVV10, PBEsol and the LDA: 18 values are off by a mean 8%, 6%, 29%, 42% and 40%, or with signs −2.6%, 3.0%, −29%, −42% and −40% (mark 10%); 11 changes are off by 38%, 20%, 38%, 48% and 43% of their mean size (mark 50%); the sign is right in 10, 11, 10, 9 and 10 of 11 (mark 80%). That passes.", "A finer k-mesh moved a soft mode's force constant by up to 0.1 eV/Å² in rutile, anatase and SrTiO₃, which is about 3% of a permittivity of 100, and 30% of one of 1,000. Equivalent axes can differ by as much. Four cases were repeated whole on finer meshes, which moved their gaps by under 1%.", "In the first 63 repeats in Quantum ESPRESSO, with other potentials, PBEsol's 1/ε differed by a median 3%. Soft crystals differed more: KTaO₃'s permittivity was about 330 here and 2,500 there, and BaO's 109 and 75.", "A doped cell is one arrangement, and not an average over them. So the arrangement, and the cell's shape, can decide the sign of a change, and of a trend with the share.", "The learned potential slightly favours polar forms. Of the first 135 cells that were searched again from another seed, two ended lower, by 1 and 4 meV per formula unit. "], "doubts": ["Some of these results are doubtful; see the notes after them."], "static_permittivity_along_a_b_c": {"PBEsol": [25.4, 30.5, 22.3], "LDA": [35.4, 35.4, 23.0]}, "mean_static_permittivity": {"PBEsol": 26.0, "LDA": 31.3}, "principal_static_permittivities": {"PBEsol": [22.2, 24.6, 31.3], "LDA": [23.0, 30.5, 40.3]}, "optical_permittivity_along_a_b_c": {"PBEsol": [4.24, 4.19, 4.19], "LDA": [4.21, 4.21, 4.19]}, "along b (the most polarisable axis in PBEsol)": {"static_permittivity's_numerical_range": {"PBEsol": [28.5, 33.0], "LDA": [32.6, 39.2]}, "permittivity_between_fields_of_±1_MV_per_cm": {"PBEsol": 34.4, "LDA": 34.3}}, "soft_mode_along_a_b_c_per_cm": {"PBEsol": [103, 67, 81], "LDA": [70, 70, 59]}, "its_share_of_the_ions'_permittivity": {"PBEsol": [0.14, 0.28, 0.13], "LDA": [0.32, 0.32, 0.16]}, "the_cell's_lowest_and_highest_optical_vibration_per_cm": {"PBEsol": [62, 505]}, "gap_eV": {"PBEsol": 2.98, "LDA": 3.2, "HSE06": 4.69, "dielectric-dependent hybrid": 5.29}, "dielectric-dependent_hybrid's_share_of_exact_exchange": 0.237, "space_group": {"r²SCAN+rVV10": "P1, with a polar distortion", "PBEsol": "P1, with a polar distortion", "LDA": "Cm, with a polar distortion"}, "a_b_c_A": {"PBEsol": [4.598, 4.685, 4.687], "LDA": [4.574, 4.574, 4.63]}, "angles_deg": {"PBEsol": [89.9, 90.0, 89.9], "LDA": [90.0, 90.0, 89.9]}, "volume_per_formula_unit_A3": {"PBEsol": 25.24, "LDA": 24.22}, "mean_polar_shift_of_Ca_along_a_b_c_A": {"PBEsol": [0.001, 0.026, 0.029], "LDA": [-0.004, 0.004, 0.027]}, "polarisation_of_the_ions'_shifts_by_formal_charges_uC_per_cm2": {"PBEsol": 10.3, "LDA": 7.1}, "changes": {"from": "rock-salt CaO, stress-free", "1000 over the mean static permittivity": {"PBEsol": -25.2, "LDA": -35.1, "methods_agree_on_the_sign": "yes"}, "the permittivity between fields of ±1 MV/cm along the most polarisable axis": {"PBEsol": 18.7, "LDA": 19.4, "methods_agree_on_the_sign": "yes"}, "the gap, in eV": {"PBEsol": -0.56, "LDA": -0.24, "HSE06": -0.65, "dielectric-dependent hybrid": -0.88, "methods_agree_on_the_sign": "yes"}}, "notes_on_the_results": {"doubts": ["The functionals end in different space groups, which adds to their differences.", "In the LDA the cell is polar, so its permittivity may be a frozen ferroelectric's, and far from that at room temperature."]}, "run_times": ["a search with the learned potential PET-MAD, 4 runs (8 to 32 atoms): 34 to 139 s each on 16 vCPUs (AMD EPYC, Intel Xeon).", "PBEsol relaxation in VASP, 8 runs (32 atoms): 98 to 1,264 s each on 32 vCPUs (AMD EPYC, Intel Xeon).", "PBEsol forces on displaced atoms in VASP, 14 runs (32 atoms): 796 to 1,702 s each on 32 vCPUs (AMD EPYC, Intel Xeon).", "r²SCAN+rVV10 relaxation in VASP, 10 runs (32 atoms): 549 to 2,050 s each on 32 vCPUs (AMD EPYC, Intel Xeon).", "PBEsol permittivity and Born charges by perturbation theory in VASP, 2 runs (32 atoms): 953 to 1,036 s each on 32 vCPUs (AMD EPYC, Intel Xeon).", "r²SCAN+rVV10 forces on displaced atoms in VASP, 14 runs (32 atoms): 443 to 1,778 s each on 32 vCPUs (AMD EPYC, Intel Xeon).", "r²SCAN+rVV10 forces on a crystal that slides across the grid in VASP, 7 runs (32 atoms): 480 to 1,540 s each on 16 vCPUs (AMD EPYC, Intel Xeon).", "LDA relaxation in VASP, 4 runs (32 atoms): 91 to 966 s each on 32 vCPUs (AMD EPYC, Intel Xeon).", "LDA forces on displaced atoms in VASP, 3 runs (32 atoms): 305 to 901 s each on 32 vCPUs (AMD EPYC, Intel Xeon).", "r²SCAN+rVV10 relaxation under constant forces in VASP, 5 runs (32 atoms): 1,292 to 2,046 s each on 32 vCPUs (AMD EPYC).", "r²SCAN+rVV10 levels on a fine mesh in VASP (32 atoms): 402 s on 32 vCPUs (AMD EPYC).", "PBEsol relaxation under constant forces in VASP, 2 runs (32 atoms): 388 to 538 s each on 32 vCPUs (AMD EPYC, Intel Xeon).", "PBEsol levels on a fine mesh in VASP, 3 runs (32 atoms): 203 to 267 s each on 32 vCPUs (AMD EPYC, Intel Xeon).", "LDA permittivity and Born charges by perturbation theory in VASP (32 atoms): 887 s on 32 vCPUs (AMD EPYC).", "LDA relaxation under constant forces in VASP, 2 runs (32 atoms): 411 to 479 s each on 32 vCPUs (AMD EPYC).", "LDA levels on a fine mesh in VASP (32 atoms): 275 s on 32 vCPUs (AMD EPYC).", "HSE06 single point in VASP, 4 runs (8 to 32 atoms): 93 to 1,863 s each on 32 vCPUs (AMD EPYC, Intel Xeon).", "dielectric-dependent hybrid single point in VASP (32 atoms): 1,822 s on 32 vCPUs (AMD EPYC).", "PBEsol relaxation in VASP, 4 runs (8 to 16 atoms): 9 to 160 s each on 16 vCPUs (AMD EPYC).", "PBEsol forces on displaced atoms in VASP (16 atoms): 248 s on 16 vCPUs (AMD EPYC).", "r²SCAN+rVV10 relaxation in VASP, 2 runs (8 to 16 atoms): 81 to 951 s each on 16 vCPUs (AMD EPYC, Intel Xeon).", "PBEsol permittivity and Born charges by perturbation theory in VASP (16 atoms): 528 s on 16 vCPUs (AMD EPYC).", "r²SCAN+rVV10 forces on displaced atoms in VASP (16 atoms): 694 s on 16 vCPUs (AMD EPYC).", "LDA relaxation in VASP, 2 runs (8 to 16 atoms): 22 to 184 s each on 16 vCPUs (AMD EPYC).", "LDA forces on displaced atoms in VASP (16 atoms): 131 s on 16 vCPUs (AMD EPYC).", "PBEsol levels on a fine mesh in VASP, 2 runs (8 to 16 atoms): 85 to 185 s each on 16 vCPUs (AMD EPYC)."]}